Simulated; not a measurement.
{"formula": "Ba2ScMoO6", "space_group": "I4/mmm", "property": "band gap and magnetic moments under pressure", "method": {"name": "r²SCAN+U (U = 2.7 eV on Mo), from cells of slightly less and more volume with the shape and atoms relaxed, at 0 K", "program": "dft", "known_error": "In our tests of r²SCAN on nine mostly stiff crystals without moments, the gap's dE/d ln V was on average 1.0 eV from the measured one and its dE/dP 7 meV per GPa, though a soft crystal's error per GPa can be many times that, and those tests say nothing of a magnet's slopes."}, "notes": ["The remaining notes are on the crystal's structure and ground state.", "The gap in r²SCAN+U may be too narrow, but a U on Mo or W can also open a gap in a crystal that is really a metal.", "r²SCAN+U can choose the wrong magnetic order, or give one to a crystal that really has none.", "A U can give moments to a compound with one d electron that really has none, as it does the metal SrVO₃, and VO₂, whose ions really pair.", "With a U, an order of the d orbitals can distort a crystal far more than it really does."], "caution": "The crystal's structure or ground state is in some doubt; see the notes after the results.", "values": {"gap_slope_with_pressure_meV_per_GPa": -12.1, "gap_slope_with_log_volume_eV": 1.92, "least_direct_gap_slope_with_log_volume_eV": 1.96, "log_moment_slope_with_log_volume": 0.42, "hydrostatic_bulk_modulus_GPa": 159}, "structure": {"cell": {"a": 5.835, "c": 8.093}, "sites": [["Ba", "4d", 0, 0.5, 0.25], ["Sc", "2a", 0, 0, 0], ["Mo", "2b", 0, 0, 0.5], ["O", "4e", 0, 0, 0.264], ["O", "8h", 0.2548, 0.2548, 0]], "relaxed_in": "r²SCAN+U (U = 2.7 eV on Mo)", "starting_structure": "a calculated one from the Open Quantum Materials Database"}, "ground_state": {"method": "r²SCAN+U", "program": "dft", "energy_above_hull_meV_per_atom": 0, "band_gap_eV": 0.74, "magnetic_order": "antiferromagnetic"}, "notes_on_the_results": {"notes": ["With 2% less and more volume (steps of 0.02 in ln V), and the shape and atoms relaxed, in the same magnetic order, the pressure changes by +3.32 and −3.03 GPa, which is a bulk modulus of 159 GPa. Each 1% of volume changes a by 0.34% and c by 0.33%.", "The r²SCAN+U gap changes by −38 meV when squeezed and by +38 meV when stretched, so dE/d ln V is 1.92 eV and dE/dP is −12.1 meV per GPa.", "The least direct gap changes by −39 meV when squeezed and by +39 meV when stretched, so its dE/d ln V is 1.96 eV and its dE/dP is −12.3 meV per GPa.", "The integral of the spin density's size, which is 0.12 μB per atom, changes by −0.83% when squeezed and by +0.85% when stretched, so d ln m/d ln V is 0.42.", "The remaining notes are on the crystal's structure and ground state.", "The crystal's relaxation began in space group Fm-3m with 10 atoms in the primitive cell, and didn't keep that symmetry.", "Against the structure on which the magnetic orders were first compared, the lowest one's relaxation strains the crystal by up to 1.4% and shifts atoms by up to 0.05 Å."]}, "run_times": {"this_property": ["r²SCAN+U relaxation in a fixed cell, 9 runs (40 atoms, 84 k-points, spin-polarised): from 2.4 min (1 step) to 5.8 min (4 steps) on 16 vCPUs (Intel Xeon), summing to 36 min.", "r²SCAN+U single point with band energies, 3 runs (40 atoms, 84 k-points, spin-polarised): from 1.9 min (bands at 51 k-points) to 2.9 min (bands at 81 k-points) on 16 vCPUs (Intel Xeon), summing to 7.4 min.", "Together these used 11 vCPU-hours."]}}